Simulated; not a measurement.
{"guest": "H", "face": "C49-TiSi₂(021)", "about": "H on the face and between the atoms under it. That bears on whether it gathers at the face of a growing film of TiSi2, or is buried in it. The face was cut from the crystal with a = 3.54, b = 13.59, c = 3.57 Å, with Si outermost. By rev-vdW-DF2's static energies this ending would take up more Si even at the film's Si-poor limit, so the real face would probably be partly covered.", "coverage": "8 H atoms in the cell, or 9.8 on each nm². One goes under the face while the others stay on their sites.", "method": "Plane-wave PAW DFT in VASP 6.6.1, with its usual datasets at 450 eV. rev-vdW-DF2 made the structures, from the proposals of the learned potential PET-MAD. RPBE, BEEF-vdW and r²SCAN+rVV10 are single points on those, with all lengths scaled to each one's own lattice. The face is an ideal one, in a small cell with no other defect, and energies are electronic unless they say otherwise. The slab is Ti24Si48, 11.8 Å thick with its lowest 24 atoms held, in a cell of 0.81 nm² by 25.3 Å. Its k-mesh is 2×2 shifted for structures and 4×4 shifted for energies, which are extrapolated from a Gaussian smearing of 0.2 eV, and have a dipole correction. The slab's runs have no spin, and each state was tested for a magnet from one start in rev-vdW-DF2. Against rev-vdW-DF2's, lengths are +0.8% in RPBE, -0.1% in BEEF-vdW, -0.4% in r²SCAN+rVV10. A depth is measured from the surface that a ball of radius 4 Å traces as it rolls over the film's nuclei. An atom is on the face where that is negative, shallow down to 2.37 Å, and deep from there to 4.73 Å.", "search": "PET-MAD relaxed 64 layers on the lone atom's sites, and DFT 3 of them. The layer is the lowest whose atoms all stay apart and on the face. The atom that goes under is PET-MAD's most weakly bound, among those whose removal moves no other by over 0.9 Å, if there are any. PET-MAD relaxed 480 starts of that atom, on the face and under it, and found 93 minima that leave the other atoms on their sites. DFT relaxed the lowest few of each zone. A zone's state is the lowest that ended there. Any structure in which whole planes of the film had slid was set aside, even if lower, since these values are for the unfaulted film. PET-MAD then tried 96 bands between near minima, and 48 pushes of the atom. A top is the highest saddle that DFT converged on the lowest route that was found between two states, and was followed down on both sides. A route may begin at any site on the face whose depth is less than −0.8 Å, since moves along the face are taken to be easier. A lower state or route may exist, and a hop this near the face needn't have the bulk's barrier.", "known_errors": ["Our check against measurements, mostly quoted ones, had only lone atoms in pure metals, with no halogen and only two on a lattice site. It added the interstitials' zero-point energies. For the deepest H's energy against the enthalpy of solution in the bulk, in 14 cases (H), rev-vdW-DF2 was off by a mean 0.11 eV (24% of their mean size), and by 21% in the changes between them, which met our mark. The first figure is 42% in RPBE, 52% in BEEF-vdW and 23% in r²SCAN+rVV10. For the face's state against the deepest, beside the enthalpy of segregation, in 15 cases (C, S, Si and H), rev-vdW-DF2 was off by a mean 0.29 eV (23% of their mean size), and by 56% in the changes between them, which missed our mark. The first figure is 25% in RPBE, 25% in BEEF-vdW and 30% in r²SCAN+rVV10. Those on a lattice site were off by 0.70 eV (50%) and 0.75 eV (79%), against measurements that we had marked beforehand as weak.", "For the barriers against measured ones, most of which are of diffusion in the bulk and were set beside the inner hop's, in 15 cases (C, H, N and O), rev-vdW-DF2 was off by a mean 0.24 eV (18% of their mean size), and by 34% in the changes between them, which missed our mark. The first figure is 17% in RPBE, 19% in BEEF-vdW and 19% in r²SCAN+rVV10.", "In random samples, the differences between a case's states and tops moved by a mean 0.01 eV (1% of their mean size) and at most 0.10 eV, in 174 cases, with two more k-points each way in rev-vdW-DF2. Lone atoms' formation energies then moved by a mean 0.01 eV (1% of their mean size) and at most 0.14 eV, in 171 cases. The Bader charges' grid wasn't tested.", "Our DFT code, a second code with its own datasets, differed on the energies between states and tops by a mean 0.02 eV (1% of their mean size) and at most 0.14 eV, in 122 cases, and in r²SCAN+rVV10 by a mean 0.02 eV (1% of their mean size) and at most 0.15 eV, in 122 cases. It didn't repeat the formation energies.", "On lattice sites, a larger slab moved those differences in rev-vdW-DF2 by a mean 0.11 eV (13% of their mean size) and at most 0.53 eV, in 18 cases, and the formation energies by a mean 0.09 eV (5% of their mean size) and at most 0.59 eV, in 20 cases.", "Between the atoms, a larger slab moved those differences in rev-vdW-DF2 by a mean 0.08 eV (4% of their mean size) and at most 0.37 eV, in 9 cases, and the formation energies by a mean 0.05 eV (4% of their mean size) and at most 0.20 eV, in 9 cases.", "With three times the starts, on the same potential, 1 of 119 states and 1 of 15 tops were new or over 0.05 eV lower."], "states": {"on the face": {"mean_formation_energy_eV": {"from": "½ H2, in the gas", "rev-vdW-DF2": -0.22, "RPBE": -0.11, "BEEF-vdW": -0.13, "r²SCAN+rVV10": -0.27, "range": "0.16 eV, 88% of their mean size", "signs": "agree"}, "in_rev-vdW-DF2": {"depth_Å": -1.1, "height_over_the_clean_face's_outermost_atoms_Å": 0.38, "nearest_neighbours_Å": {"Si": [1.64], "Ti": [2.02]}, "nearest_other_guest_Å": 2.36, "bader_charge_e": -0.63, "largest_move_of_a_film_atom_Å": 0.78, "strain_energy_of_the_film_without_its_guests_on_the_structures_mesh_eV": 1.59, "wavenumbers_cm-1": "600 1014 1395", "it_and_its_neighbours_Å": "H 0.00 0.00 0.38; Si 1.38 -0.90 0.42; Ti 0.36 1.41 -1.03; H -0.84 2.24 0.54; H 1.55 2.65 0.11; H 2.97 1.63 1.66; H 1.12 5.19 0.61; H 1.57 -0.86 1.91; H -2.94 -0.70 0.57; H 0.62 -2.31 0.42"}}, "shallow": {"energy_over_that_on_the_face_eV": {"rev-vdW-DF2": 1.02, "RPBE": 1.07, "BEEF-vdW": 1.14, "r²SCAN+rVV10": 1.07, "range": "0.12 eV, 11% of their mean size", "signs": "agree"}, "in_rev-vdW-DF2": {"depth_Å": 0.71, "height_over_the_clean_face's_outermost_atoms_Å": -1.81, "nearest_neighbours_Å": {"Si": [1.79, 1.8], "Ti": [1.86, 1.86], "H": [2.02]}, "nearest_other_guest_Å": 2.02, "bader_charge_e": -0.58, "largest_move_of_a_film_atom_Å": 0.42, "strain_energy_of_the_film_without_its_guests_on_the_structures_mesh_eV": 1.19, "wavenumbers_cm-1": "761 995 1378", "it_and_its_neighbours_Å": "H 0.00 0.00 -1.81; Si 1.41 -0.97 -2.31; Si -1.47 1.03 -1.91; Ti 1.12 1.30 -1.08; Ti -0.84 -1.50 -1.09; H 0.39 -0.30 0.14; H -2.05 -0.75 0.53; H 1.79 -1.28 1.70; H -0.05 2.19 0.58; H -0.05 -3.87 1.71; H -4.06 -3.60 0.61; H -1.23 -5.04 0.09"}}, "deep": {"energy_over_that_on_the_face_eV": {"rev-vdW-DF2": 1.14, "RPBE": 1.2, "BEEF-vdW": 1.29, "r²SCAN+rVV10": 1.22, "range": "0.15 eV, 12% of their mean size", "signs": "agree"}, "in_rev-vdW-DF2": {"depth_Å": 3.16, "height_over_the_clean_face's_outermost_atoms_Å": -3.81, "nearest_neighbours_Å": {"Si": [1.75, 1.8], "Ti": [1.91, 1.91]}, "nearest_other_guest_Å": 4.23, "bader_charge_e": -0.61, "largest_move_of_a_film_atom_Å": 0.5, "strain_energy_of_the_film_without_its_guests_on_the_structures_mesh_eV": 1.13, "wavenumbers_cm-1": "857 945 1229", "it_and_its_neighbours_Å": "H 0.00 0.00 -3.81; Si 0.44 -0.26 -2.13; Si -0.96 0.66 -5.17; Ti -0.42 -1.83 -4.13; Ti 1.56 1.03 -4.16; H -0.98 2.79 0.54; H 1.41 3.30 0.11; H 2.84 2.30 1.68; H 4.32 -2.98 0.59; H 1.08 -0.36 1.78; H -2.99 -0.05 0.60; H -0.18 -1.48 0.15"}}}, "barriers": {"rates": "By transition-state theory for one atom, at kT/h over the highest in free energy of the top and the two states, with no tunnelling or count of equivalent paths. Only that atom vibrates, harmonically and as in rev-vdW-DF2, with modes under 50 cm⁻¹ raised to that. At a top it has the two modes across its own motion.", "°C": [200, 300, 400], "from the face to the shallow state": {"route": "PET-MAD's route has 4 saddles, of which DFT tried the highest 4. DFT tried the tops of 3 routes.", "inward": {"barrier_eV": {"rev-vdW-DF2": 1.06, "RPBE": 1.12, "BEEF-vdW": 1.18, "r²SCAN+rVV10": 1.13, "range": "0.12 eV, 11% of their mean size"}, "rev-vdW-DF2_zero_point_change_to_the_top_eV": 0.0, "rev-vdW-DF2_prefactor_at_300_°C_per_s": "8.7e+12", "log10_rate_constant_per_s": {"rev-vdW-DF2": [1.6, 3.6, 5.0], "RPBE": [1.0, 3.1, 4.6], "BEEF-vdW": [0.3, 2.6, 4.1], "r²SCAN+rVV10": [0.9, 3.0, 4.5], "range": [1.3, 1.0, 0.9]}}, "outward": {"no_single_barrier_or_rate": "On PET-MAD the route passes a minimum 1.2 eV under this state, at a depth of -1.0 Å, from which it has to climb 0.8 eV. If it is that deep, it would hold the atom, and the top's height wouldn't give the time that this way takes.", "top_over_this_state_eV": {"rev-vdW-DF2": 0.05, "RPBE": 0.05, "BEEF-vdW": 0.04, "r²SCAN+rVV10": 0.06, "range": "0.02 eV, of values near zero"}}, "top_in_rev-vdW-DF2": {"depth_Å": 0.23, "height_over_the_clean_face's_outermost_atoms_Å": -1.41, "nearest_neighbours_Å": {"Si": [1.63], "Ti": [1.83, 1.83], "H": [1.86]}, "nearest_other_guest_Å": 1.86, "bader_charge_e": -0.63, "largest_move_of_a_film_atom_Å": 0.39, "strain_energy_of_the_film_without_its_guests_on_the_structures_mesh_eV": 1.31, "wavenumbers_cm-1": "1407 1594", "it_and_its_neighbours_Å": "H 0.00 0.00 -1.41; Si -1.25 0.89 -1.95; Ti -0.59 -1.69 -1.07; Ti 1.38 1.15 -1.07; H 0.68 -0.53 0.24; H -1.79 -0.88 0.53; H 2.13 -1.51 1.72; H 0.17 2.01 0.57; H 0.18 -4.10 1.71; H -3.83 -3.75 0.61; H -1.01 -5.25 0.09"}, "minima_on_its_two_sides_in_rev-vdW-DF2": {"outer": {"is": "on the face", "depth_Å": -0.49, "eV_against_the_top_on_the_structures_mesh": -0.11}, "inner": {"is": "shallow", "depth_Å": 0.71, "eV_against_the_top_on_the_structures_mesh": -0.04}}}, "from the shallow state to the deep state": {"route": "PET-MAD's route has 8 saddles, of which DFT tried the highest 4. DFT tried the tops of 2 routes.", "inward": {"no_single_barrier_or_rate": "In rev-vdW-DF2 on the structures' mesh, the route passes a minimum 0.14 eV under this state, at a depth of 1.9 Å, from which it has to climb 0.32 eV. That minimum would hold the atom, and the top's height wouldn't give the time that this way takes.", "top_over_this_state_eV": {"rev-vdW-DF2": 0.18, "RPBE": 0.15, "BEEF-vdW": 0.15, "r²SCAN+rVV10": 0.17, "range": "0.03 eV, 18% of their mean size"}}, "outward": {"no_single_barrier_or_rate": "In rev-vdW-DF2 on the structures' mesh, the route passes a minimum 0.26 eV under this state, at a depth of 3.0 Å, from which it has to climb 0.31 eV. That minimum would hold the atom, and the top's height wouldn't give the time that this way takes.", "top_over_this_state_eV": {"rev-vdW-DF2": 0.05, "RPBE": 0.02, "BEEF-vdW": 0.0, "r²SCAN+rVV10": 0.01, "range": "0.05 eV, of values near zero"}}, "top_in_rev-vdW-DF2": {"depth_Å": 2.48, "height_over_the_clean_face's_outermost_atoms_Å": -3.4, "nearest_neighbours_Å": {"Si": [1.73, 1.88, 1.99], "Ti": [1.78]}, "nearest_other_guest_Å": 3.64, "bader_charge_e": -0.56, "largest_move_of_a_film_atom_Å": 0.36, "strain_energy_of_the_film_without_its_guests_on_the_structures_mesh_eV": 1.02, "wavenumbers_cm-1": "841 1451", "it_and_its_neighbours_Å": "H 0.00 0.00 -3.40; Si 1.23 -0.02 -2.19; Ti 0.36 -1.57 -4.15; Si -1.87 -0.12 -3.51; Si -0.11 0.91 -5.16; H -0.23 3.11 0.57; H 2.19 3.54 0.13; H 3.66 2.55 1.68; H -4.30 -2.68 0.64; H 1.72 -0.32 1.75; H -2.27 0.21 0.61; H 0.26 0.67 0.17"}, "minima_on_its_two_sides_in_rev-vdW-DF2": {"outer": {"is": "with a further guest on another site", "depth_Å": 1.84, "eV_against_the_top_on_the_structures_mesh": -0.25}, "inner": {"is": "with a further guest on another site", "depth_Å": 2.99, "eV_against_the_top_on_the_structures_mesh": -0.31}}}}, "doubts": ["Some of these results are doubtful; see the notes after them."], "notes_on_the_results": {"doubts": ["The shallow state isn't the lowest that was found. A structure with a further guest on another site lies 0.06 eV lower, in rev-vdW-DF2 on the structures' mesh, and such structures weren't sought for themselves.", "The deep state isn't the lowest that was found. A structure with a further guest on another site lies 0.26 eV lower, in rev-vdW-DF2 on the structures' mesh, and such structures weren't sought for themselves.", "The top before the deep state has a minimum on its outer side that lies 0.06 eV under that side's state, so the barrier from there is that much higher.", "The top before the deep state has a minimum on its inner side that lies 0.26 eV under that side's state, so the barrier from there is that much higher."]}, "run_times": ["rev-vdW-DF2 single points on a crystal at several volumes in VASP (6 atoms): 1,139 s on 16 vCPUs (AMD EPYC).", "RPBE single points on a crystal at several volumes in VASP (6 atoms): 303 s on 16 vCPUs (Intel Xeon).", "BEEF-vdW single points on a crystal at several volumes in VASP (6 atoms): 1,017 s on 16 vCPUs (AMD EPYC).", "r²SCAN+rVV10 single points on a crystal at several volumes in VASP (6 atoms): 1,072 s on 16 vCPUs (AMD EPYC).", "a search with the learned potential PET-MAD, 9 runs (72 to 80 atoms): 10 to 3,312 s each on 16 vCPUs (AMD EPYC, Intel Xeon).", "rev-vdW-DF2 relaxation of a slab in VASP, with the learned potential PET-MAD choosing the steps, 22 runs (72 to 80 atoms): 470 to 1,189 s each on 16 vCPUs (AMD EPYC, Intel Xeon).", "rev-vdW-DF2 single point on a slab in VASP, with Bader's charges by critic2, 15 runs (72 to 80 atoms): 879 to 2,385 s each on 16 vCPUs (AMD EPYC, Intel Xeon).", "RPBE, BEEF-vdW and r²SCAN+rVV10 single points on a slab in VASP, 6 runs (72 to 80 atoms): 3,633 to 8,155 s each on 16 vCPUs (AMD EPYC, Intel Xeon).", "rev-vdW-DF2 test for spin in VASP (72 atoms): 1,034 s on 16 vCPUs (Intel Xeon).", "rev-vdW-DF2 test for spin, force constants of a guest, and single point without it in VASP, 5 runs (80 atoms): 1,630 to 2,753 s each on 16 vCPUs (AMD EPYC, Intel Xeon).", "rev-vdW-DF2 search for a saddle in VASP, with the learned potential PET-MAD choosing the steps, 14 runs (80 atoms): 831 to 2,461 s each on 16 vCPUs (AMD EPYC, Intel Xeon).", "rev-vdW-DF2 relaxations from a saddle's two sides in VASP, with the learned potential PET-MAD choosing the steps, 3 runs (80 atoms): 1,476 to 1,916 s each on 16 vCPUs (AMD EPYC).", "rev-vdW-DF2 band between two minima in VASP, with the learned potential PET-MAD choosing the steps (80 atoms): 9,466 s on 32 vCPUs (AMD EPYC).", "rev-vdW-DF2 relaxation of a molecule, and its single points in four functionals, in VASP (2 atoms): 132 s on 16 vCPUs (AMD EPYC)."]}